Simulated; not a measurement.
{"formula": "CuNbO3", "space_group": "C2/m", "property": "point defect", "of": {"defect": "Mg on Cu's site", "site": ["Cu", "4i", 0.2184, 0, 0.2057]}, "method": {"name": "r²SCAN supercell at one k-point, searched from several starting structures in PBEsol, relaxed in VASP, given its energies by single points in our DFT code, corrected for its size, and set against HSE06's band edges", "program": "VASP 6.6.1 for the supercells' structures, with our DFT code for their energies, our DFT code for the band edges and the permittivity, and pydefect 0.10.1 for the correction", "known_error": "Twenty donors' levels were 0.15 eV from measured ones on average, but the seven deeper than 0.1 eV were 0.4 off and the worst 1.4; formation energies were 0.5 eV off for Schottky and Frenkel pairs, nearly all in halides, and a like calculation of neutral oxygen vacancies was 0.8 eV off. All those tests but the oxygen vacancies' had VASP's energies for the supercells, and not our DFT code's. The cells weren't relaxed again in our DFT code, which would usually change the energies only slightly."}, "notes": ["Charges from +1 to −1 were calculated, in a supercell of 80 atoms whose images lie 10.9 Å apart. There, at one mean-value k-point, away from Γ, VASP relaxed nine defect structures with PBEsol, and then, with r²SCAN, the best at each charge that the defect held. A relaxation stops, often at its first step in the second functional, once it is predicted to gain under 4 meV more in the first or 8 meV in the second, and that gain is counted. One that runs out of steps may have up to 50 meV left. The size correction (after Kumagai and Oba) uses a static permittivity of 10 to 26 by axis. Of two sites it is on the one that is lowest at a charge of +1, by 0.04 eV in PBEsol. Its other charges were started only there, and on another site its levels may differ.", "O₂ is taken as no richer than at 1000 K and 1 bar, and all else is at 0 K.", "Only the nearest neighbours are listed, so longer bonds may be left out.", "The remaining notes are on the crystal's structure and ground state.", "r²SCAN binds monovalent Cu in oxides too weakly against divalent Cu and the metal, by about 0.1 eV for each Cu atom in our test against measurement. So it makes Cu₂O unstable against CuO and Cu, though the real one is stable.", "r²SCAN puts Cu's and Ag's filled d levels too high, so such a compound's gap is typically 0.8 to 1.5 eV too narrow, and can close."], "caution": "Some of these results are doubtful; see the notes after them.", "values": {"host_band_gap_eV": 2.21, "stable_charges": [1, 0], "further_charges_may_be_stable": true, "transition_levels": [{"charges": "+1/0", "above_valence_band_eV": null, "below_conduction_band_eV": null}], "formation_energy_with_fermi_level_at_valence_band_top_eV": {"+1": 0.13, "0": null}, "formation_energy_with_fermi_level_in_mid_gap_eV": 1.24, "growth_for_these_energies": {"favours_the_defect": "most", "chemical_potentials_from_elements_at_0_K_eV": {"Mg": -5.17, "Cu": 0.0}, "in_equilibrium_with": ["the phases into which the crystal would decompose, in its place", "elemental Cu", "solid MgNb₂O₆ from the Materials Project"]}, "unpaired_electrons": {"+1": 0, "0": 1}}, "structure": {"cell": {"a": 9.545, "b": 8.549, "c": 6.746, "beta": 90.47}, "sites": [["Cu", "4g", 0, 0.1536, 0], ["Cu", "4i", 0.2184, 0, 0.2057], ["Nb", "4h", 0, 0.2015, 0.5], ["Nb", "4i", 0.2519, 0, 0.7297], ["O", "4i", 0.1287, 0, 0.4435], ["O", "4i", 0.3161, 0, 0.9803], ["O", "8j", 0.0956, 0.1636, 0.761], ["O", "8j", 0.131, 0.3381, 0.3913]], "relaxed_in": "r²SCAN", "starting_structure": "a measured one from the Crystallography Open Database"}, "ground_state": {"method": "r²SCAN", "program": "our DFT code", "energy_above_hull_meV_per_atom": 32, "magnetic_order": "none"}, "notes_on_the_results": {"notes": ["Aligned by the mean electrostatic potential, HSE06's valence-band top lies 0.71 eV below r²SCAN's, and its conduction-band bottom 0.26 eV above r²SCAN's, whose gap is 1.24 eV with the supercell's settings. Unless it is said below, a deep level stays put while those edges move, so its depth changes by that edge's shift.", "The formation energies and levels are from single points in our DFT code with r²SCAN, at the same k-point, on the structures that VASP relaxed: the perfect cell's and the defect's at a charge of +1, and also as the trapped electron distorts it. The elements' energies are our DFT code's too, as the chemical potentials are. The structures, the spins, the orbitals that decide which states count and the relaxation that follows a capture are VASP's. So are r²SCAN's own gap and band edges above.", "It isn't known whether the defect can turn negative.", "At a charge of +1, it has 5 O at 1.97 to 2.12 Å, where Cu had 2 O at 1.79 to 1.82 Å, and lies 1.3 Å off the site. At a charge of 0 the defect has the localised electron. 26% of its orbital is on one Nb, with 55% in all on three more Nb, up to 5.8 Å away. The first Nb's 6 bonds to O, of 1.82 to 2.39 Å, change by between −0.01 and +0.05 Å.", "These energies put the crystal 32 meV per atom above its competing phases of other formulas, so it is taken as level with them, which narrows the chemical potentials' range or fixes them.", "The following capture's numbers are only for information, and aren't settled, since the energy of one of its two charges isn't. At a charge of 0 the defect can capture a hole from the valence-band top, which frees 1.86 eV. The atoms then move, by 1.4 amu^½ Å in mass-weighted distance, and give 0.31 eV to phonons, so the emission peaks at 1.55 eV. Of that relaxation, 0.20 eV is the correction for the cell's size, mostly for the ions' polarisation beyond it. The motion and its forces are only those within the cell. By the forces that set off that motion, the phonons' mean energy is 73 meV, and so the Huang–Rhys factor is 4.3. That makes the band 0.35 eV wide at half its height in the cold, and 0.38 eV at 300 K. The two states' parabolas cross 1.9 eV up, which is the classical barrier to capture without light. Any error in HSE06's gap passes into these energies.", "At a charge of −1 the extra electrons spread widely from each of the search's usual starting structures that settled in PBEsol, whose conduction band lies too low. A DX centre isn't ruled out.", "At a charge of 0 the electron is loosely trapped. In our tests such ones came out up to 1.1 eV deeper than in HSE06, so that charge's energy and levels aren't settled.", "These numbers aren't settled, and are only for information. With the Fermi level at the valence-band top, the formation energy came out at 1.99 eV at a charge of 0. A localised carrier's energy is from an orbital of the distorted cell without it, and moves with its band edge from r²SCAN to HSE06. Counted from the valence-band top, the runs put the level (+1/0) at 1.86 eV."]}, "run_times": {"this_property": ["Our DFT code, r²SCAN single point, 4 runs: from 9 s (20 atoms, 36 k-points) to 74 s (80 atoms, 1 k-point, charged cell) on 4 vCPUs, summing to 3.6 min.", "Our DFT code, HSE06 single point with band energies (20 atoms, 75 k-points, bands at 5 k-points): 4.6 min on 16 vCPUs (AMD EPYC).", "Our DFT code, r²SCAN single point with band energies, 2 runs (20 atoms, 72 k-points): 12 s (bands at 4 k-points) and 23 s (bands at 14 k-points) on 4 vCPUs.", "Our DFT code, r²SCAN DFPT Γ-point phonons, permittivity and Born charges with their ground state (20 atoms, 96 k-points, further k-points of its own for the field's response): 1.8 min on 16 vCPUs (AMD EPYC).", "pydefect, finite-size charge corrections, 17 runs: 2 to 4 s each on 4 vCPUs (AMD EPYC), summing to 52 s.", "Its runs, timed or not, include those on the perfect crystal, and any on an element, but not those behind its hull of competing phases."]}}